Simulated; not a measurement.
{"formula": "Ba2BiInSe5", "space_group": "Cmc2_1", "property": "point defect", "of": {"defect": "F on Se's site", "site": ["Se", "4a", 0, 0.4957, 0.914]}, "method": {"name": "HSE06 supercell at one k-point, with the atoms held where r²SCAN+rVV10 left them after a search in PBEsol, and corrected for its size", "program": "VASP 6.6.1, with our DFT code for the band gap and the permittivities, and pydefect 0.10.1 for the correction", "known_error": "Twenty donors' levels were 0.13 eV from measured ones on average, but the eight deeper than 0.1 eV were 0.3 off and the worst 1.2."}, "notes": ["Charges from +1 to −1 were calculated, in a supercell of 54 atoms whose images lie 11.5 Å apart. There, at one mean-value k-point, away from Γ, VASP relaxed twelve defect structures with PBEsol, and then, with r²SCAN+rVV10, the best at each charge that the defect held. A relaxation stops, often at its first step in the second functional, once it is predicted to gain under 4 meV more in the first or 8 meV in the second, and that gain is counted. One that runs out of steps may have up to 50 meV left. The size correction (after Kumagai and Oba) uses a static permittivity of 16 to 37 by axis. Of three sites it is on the one that is lowest at a charge of +1, by 0.09 and 0.69 eV in PBEsol. Its other charges were started only there, and on another site its levels may differ. Of the five sites that Se has, only three were calculated.", "Only the nearest neighbours are listed, so longer bonds may be left out."], "caution": "The crystal's structure or ground state is in some doubt; see the notes after the results.", "structure": {"cell": {"a": 4.325, "b": 19.093, "c": 13.23}, "sites": [["Ba", "4a", 0, 0.1134, 0], ["Ba", "4a", 0, 0.129, 0.3735], ["Bi", "4a", 0, 0.2163, 0.6632], ["In", "4a", 0, 0.442, 0.2438], ["Se", "4a", 0, 0.045, 0.6322], ["Se", "4a", 0, 0.2847, 0.0177], ["Se", "4a", 0, 0.3125, 0.32], ["Se", "4a", 0, 0.3585, 0.6843], ["Se", "4a", 0, 0.4957, 0.914]], "relaxed_in": "r²SCAN+rVV10", "starting_structure": "a measured one from the Crystallography Open Database"}, "values": {"host_band_gap_eV": 1.78, "stable_charges": [1, -1], "transition_levels": [{"charges": "+1/-1", "above_valence_band_eV": 1.6, "below_conduction_band_eV": 0.18}]}, "ground_state": {"method": "r²SCAN+rVV10", "program": "our DFT code", "energy_above_hull_meV_per_atom": 0, "magnetic_order": "none"}, "notes_on_the_results": {"notes": ["VASP then ran HSE06 on four of the defect's structures and on the perfect cell, with the atoms held. Those are the states that were stable in r²SCAN or might become so, and the hybrid hasn't tested any other charge. The valence-band top is the perfect cell's highest level, moved by r²SCAN's step from its k-point to the true top, and the gap of 1.8 eV is HSE06's by our DFT code. These values leave out spin–orbit coupling, which narrows the ground state's gap by 0.10 eV.", "As the Fermi level rises through the gap, the defect's charge goes from +1 to −1. (+1/−1) lies 1.60 eV above the valence-band top and 0.18 eV below the conduction-band bottom. It takes more than one electron at once (negative U), and there the charge 0 lies 0.17 eV higher by a hydrogen-like estimate.", "Counting from the valence-band top, the study from r²SCAN+rVV10's energies, in the same gap, has (+1/−1) at 1.48 eV.", "At a charge of +1, it has 1 In at 2.18 Å and 2 Ba at 2.81 Å, where Se had 1 In at 2.55 Å and 4 Ba at 3.26 to 3.32 Å (of which 2 Ba are now 3.96 Å away), and lies 0.8 Å off the site. At a charge of −1, it has 2 Ba at 2.50 Å and 1 In at 2.81 Å, where Se had 1 In at 2.55 Å and 4 Ba at 3.26 to 3.32 Å (of which 2 Ba are now 4.16 Å away), and lies 1.2 Å off the site.", "The remaining notes are on the crystal's structure and ground state.", "Spin–orbit coupling narrows the gap in r²SCAN+rVV10 little, if at all. In our tests on such compounds of Pb, Bi or Po, that gap was typically 20 to 30% narrower than HSE06's, which may itself be too wide."]}, "run_times": {"this_property": ["Our DFT code, r²SCAN single point, 2 runs (18 atoms): 53 s (20 k-points) and 2.5 min (80 k-points) on 4 vCPUs (Intel Xeon).", "Our DFT code, r²SCAN single point with band energies (18 atoms, 20 k-points, bands at 48 k-points): 37 s on 16 vCPUs (AMD EPYC).", "Our DFT code, r²SCAN single point with band energies, 3 runs (18 atoms): from 70 s (20 k-points, bands at 6 k-points) to 82 s (60 k-points, bands at 4 k-points) on 4 vCPUs (Intel Xeon), summing to 3.9 min.", "Our DFT code, HSE06 single point with band energies (18 atoms, 24 k-points, bands at 1 k-point): 3.5 min on 32 vCPUs (AMD EPYC).", "Our DFT code, r²SCAN DFPT Γ-point phonons, permittivity and Born charges with their ground state (18 atoms, 40 k-points, further k-points of its own for the field's response): 18 min on 4 vCPUs (Intel Xeon 6975P-C).", "pydefect, finite-size charge corrections, 16 runs: 2 to 3 s each on 4 vCPUs, summing to 39 s.", "Its runs, timed or not, include those on the perfect crystal, and the semilocal search for the defect's structures."]}}